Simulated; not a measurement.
{"formula": "BaSrBr2F2", "space_group": "P4mm", "property": "Bader charges", "method": {"name": "r²SCAN, with Bader's analysis of the density", "program": "our DFT code", "known_error": "In our tests on over 100 crystals, our DFT code's and VASP's mean charges of an element differed by 0.01 e in the median, and by about 0.3 e at most, in perchlorates, where our DFT code's match a calculation with all the electrons."}, "notes": ["A Bader charge is not an oxidation state: in a salt it's usually smaller, and in an alloy it also counts how the atoms share the space.", "Our own script averages the atoms' charges, and gives any maximum of the density on a bond between two like atoms of a non-metal or metalloid to those atoms.", "The remaining notes are on the crystal's structure and ground state.", "The gap of a halide in r²SCAN is typically 25 to 35% too narrow, by our tests."], "structure": {"cell": {"a": 4.376, "c": 7.432}, "sites": [["Ba", "1a", 0, 0, 0], ["Sr", "1b", 0.5, 0.5, 0.3752], ["Br", "1a", 0, 0, 0.5352], ["Br", "1b", 0.5, 0.5, 0.8321], ["F", "2c", 0.5, 0, 0.2012]], "relaxed_in": "r²SCAN", "starting_structure": "a calculated one from the Open Quantum Materials Database"}, "values": {"mean_charges_e": {"Ba": 1.63, "Sr": 1.69, "Br": -0.79, "F": -0.86}, "mean_basin_volumes_Å3": {"Ba": 23.9, "Sr": 18.1, "Br": 35.8, "F": 14.3}}, "ground_state": {"method": "r²SCAN", "program": "our DFT code", "energy_above_hull_meV_per_atom": 14, "magnetic_order": "none"}, "run_times": {"this_property": ["Our DFT code, r²SCAN single point with Bader charges (6 atoms, 294 k-points): 11 s on 4 vCPUs (Intel Xeon)."]}}